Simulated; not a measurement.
{"property": "how strain changes a hop's barrier", "host": "zinc-blende ZnSe", "formula": "ZnSe", "defect": "an interstitial Fe", "symbol": "Fe_i", "method": "Plane-wave PAW DFT, in a supercell of 256 sites with one k-point away from Γ, Gaussian smearing of 0.01 eV and no symmetry, at 0 K and without vibrations, dispersion or spin–orbit coupling. The starts are the lowest form and the highest saddle of the lowest path for long-range travel that a search with elastic bands had found in r²SCAN, without strain and with an older build. r²SCAN relaxed the atoms to 0.005 eV/Å without strain, and to 0.01 at each strain of the series. The saddle, to twice those forces, came from a minimum-mode search that tested its curvature and order once but not its ends, and was mostly followed by relaxations across that mode and our own Newton steps along it. HSE06 and PBEsol each moved the atoms again, without strain. Each method has its own lattice and elastic constants, and its cutoff's middle is 570 eV in r²SCAN, 390 eV in HSE06 and 390 eV in PBEsol. Each relaxed cell was searched for lower electronic states, with an open shell's net spin held. A strained one starts from the unstrained structure and magnetic order, so another form may come lower under strain. Dipoles come from the stress less the perfect supercell's, averaged over the defect's own symmetry. Charged formation energies have Kumagai and Oba's correction, with r²SCAN's static permittivity and its slope in the strain. Their dipoles take the band edge's own slope, in place of the program's estimated offset. A barrier is a plain difference of energies.", "known_error": "This kind missed its check against measurements. The main methods missed five measured migration volumes, all small, by 93% of their mean size on average. Only one was in a host with a gap, germanium, where r²SCAN has the right sign but over twice the size. No saddle's anisotropy was checked. A migration volume can depend on the supercell's size, mostly in oxides and Ge. In r²SCAN a larger supercell changed 13 of 77 migration volumes by over 10% and 0.5 Å³, with a median of 19% among those. Ten of them were among the 32 in oxides, and two among the five in Ge.", "definitions": "Strain and stress are positive in tension. The conventional cell's a lies along x and its b in the plane of x and y, and tensors are listed as xx, yy, zz, yz, xz and xy. The elastic dipole is minus the formation energy's slope in the strain, with the atoms' chemical potentials fixed. The relaxation volume is that energy's slope in the pressure, where 1 Å³ is 6.24 meV/GPa. It's the crystal's change of volume at a fixed number of sites. An atom's listed neighbours are only its nearest, and may leave out bonds that are over about a tenth longer. A charged defect's values depend on where its electrons go, and have the Fermi level tied to the valence band's top unless they name the conduction band. Where a strain splits either edge, dipoles and slopes take its mean. The barrier is the saddle's energy over the lowest form's, which needn't lie beside it, and leaves out the defect's formation. The migration dipole is the saddle's less the mean over the lowest form's orientations, and a positive migration volume means that pressure raises the barrier. Under biaxial strain the crystal is a film on the named plane with a free face, and under uniaxial stress a bar along the named direction with free sides, both by linear elasticity. Planes or directions that are alike in r²SCAN are listed apart where another method tells them apart. They may be alike only by chance. Otherwise that method's state has less symmetry, or a slight distortion was averaged away in r²SCAN, and then which of them is singled out is arbitrary. Slopes are for the printed orientation under each equivalent plane or direction. The series takes at each sign the one that lowers the energy most, as if the defect could turn, and does so for the form and the saddle separately, so it gives the easiest copy of this hop, which needn't be enough for long-range travel. The barrier's slopes hold only while a strain splits the lowest form's orientations by less than kT.", "notes": ["This charge needn't be the stable one at a given Fermi level.", "At some strains the program doubted the state or energy of the lowest form (changed_orbitals).", "In HSE06 the program doubted the state or energy of the saddle (changed_orbitals)."], "host_crystal": {"space_group": "F-43m", "a_b_c_Å": {"r²SCAN": [5.667, 5.667, 5.667], "HSE06": [5.701, 5.701, 5.701], "PBEsol": [5.634, 5.634, 5.634]}, "volume_per_atom_Å3": {"r²SCAN": 22.74, "HSE06": 23.16, "PBEsol": 22.35}, "bulk_modulus_GPa": {"r²SCAN": 65, "HSE06": 62, "PBEsol": 65}, "elastic_constants_in_r²SCAN_GPa": {"C11": 90, "C12": 53, "C44": 41}, "band_gap_eV": {"r²SCAN": 1.88, "HSE06": 2.34, "PBEsol": 1.24}, "gap_under_pressure_meV_per_GPa": {"r²SCAN": 65.7, "HSE06": 72.1, "PBEsol": 60.9}}, "lowest_form": {"charge": 2, "net_spin_μB": 4, "structure_in_r²SCAN": {"point_group_within_0.04_Å": "-43m", "in_words": "One Fe lies between the sites, with 4 Se at 2.47 Å. The largest moments, in μB, are 3.31 on Fe, 0.11 on Se, 0.11 on Se and 0.11 on Se.", "nearest_atoms_Å": ["Fe 0.00 0.00 0.00", "Se -1.42 -1.44 -1.42", "Se 1.42 1.44 -1.42", "Se 1.42 -1.44 1.42", "Se -1.42 1.44 1.42"]}, "Bader_charges_and_volumes_in_r²SCAN": "Fe +0.89 e and 12.9 Å³; the perfect host's Se -0.84 e and 30.9 Å³; the perfect host's Zn +0.84 e and 14.6 Å³", "elastic_dipole_eV": {"r²SCAN": [9.7, 9.7, 9.7, 0.0, 0.0, 0.0], "HSE06": [10.0, 10.0, 10.0, 0.0, 0.0, 0.0], "PBEsol": [8.4, 8.4, 8.4, 0.0, 0.0, 0.0]}, "relaxation_volume_Å3": {"r²SCAN": 23.8, "HSE06": 25.8, "PBEsol": 20.7}, "relaxation_volume_with_the_Fermi_level_at_the_conduction_band_Å3": {"r²SCAN": 44.9, "HSE06": 48.9, "PBEsol": 40.3}}, "saddle": {"charge": 2, "net_spin_μB": 4, "structure_in_r²SCAN": {"point_group_within_0.04_Å": "3m", "in_words": "One Fe lies between the sites, with 3 Se at 2.40 Å and 3 Zn at 2.64 Å. The host's other largest moves are Zn by 0.31 Å, Zn by 0.31 Å and Zn by 0.31 Å. The largest moments, in μB, are 3.24 on Fe, 0.14 on Se, 0.14 on Se and 0.14 on Se.", "nearest_atoms_Å": ["Fe 0.00 0.00 0.00", "Se -0.63 -0.63 -2.24", "Se 2.24 -0.63 0.63", "Se -0.63 2.24 0.63", "Zn 0.87 0.87 2.33", "Zn 0.87 -2.33 -0.87", "Zn -2.33 0.87 -0.87"]}, "Bader_charges_and_volumes_in_r²SCAN": "Fe +0.83 e and 13.7 Å³", "elastic_dipole_eV": {"r²SCAN": [10.3, 10.3, 10.3, 0.3, 0.3, -0.3], "HSE06": [9.9, 10.7, 9.9, 0.4, 0.7, -0.4], "PBEsol": [8.5, 9.8, 8.5, -0.1, 0.3, 0.1]}, "relaxation_volume_Å3": {"r²SCAN": 25.2, "HSE06": 26.1, "PBEsol": 22.0}, "relaxation_volume_with_the_Fermi_level_at_the_conduction_band_Å3": {"r²SCAN": 46.2, "HSE06": 49.2, "PBEsol": 41.5}}, "hop": {"largest_moves_between_its_ends": "Fe by (-1.4, -1.4, 1.4) Å", "barrier_eV": {"r²SCAN": 0.52, "HSE06": 0.61, "PBEsol": 0.52}, "migration_dipole_eV": {"r²SCAN": [0.5, 0.5, 0.5, 0.3, 0.3, -0.3], "HSE06": [-0.2, 0.7, -0.2, 0.4, 0.7, -0.4], "PBEsol": [0.1, 1.3, 0.1, -0.1, 0.3, 0.1]}, "migration_volume_Å3": {"r²SCAN": 1.3, "HSE06": 0.3, "PBEsol": 1.3}, "slopes_of_the_barrier": {"meV_per_%_of_biaxial_strain": {"(0 0 1), (1 0 0)": {"r²SCAN": -4, "HSE06": -7, "PBEsol": -13}, "(0 1 0)": {"r²SCAN": -4, "HSE06": 11, "PBEsol": 14}}, "meV_per_%_of_strain_under_uniaxial_stress": {"[1 1 0], [0 1 -1]": {"r²SCAN": 0, "HSE06": 1, "PBEsol": -7}, "[1 -1 0], [0 1 1]": {"r²SCAN": -5, "HSE06": -8, "PBEsol": -6}, "[1 0 -1]": {"r²SCAN": 0, "HSE06": 12, "PBEsol": 10}, "[1 0 1]": {"r²SCAN": -5, "HSE06": -2, "PBEsol": 4}}}, "classical_rates_with_an_assumed_prefactor_of_1e13_per_s": {"at_400_°C": {"log10_of_hops_per_s": {"r²SCAN": 9.1, "HSE06": 8.4, "PBEsol": 9.1}, "factor_at_1_GPa_of_pressure": {"r²SCAN": 0.87, "HSE06": 0.97, "PBEsol": 0.87}, "range_of_the_methods_in_decades": 0.7}}}, "agreement_of_the_methods": "Each of the defect's volumes and slopes has 3 methods. Of the 8 that aren't close to zero, they differ on the sign of 1 (the biaxial slope for the barrier on (0 1 0)), and their range is a median 43% of the largest size. With r²SCAN in a supercell of 440 sites with its own shape and k-point, the migration volume is 1.3 Å³ against 1.3, which differs by 0% of the host's volume per atom. Its dipole's components change by up to 0.0 eV and its principal values by 0.0, of at most 0.8. The barrier there is 0.52 eV again.", "series_in_r²SCAN": {"hydrostatic_pressure": {"volume_change_%": [-1.5, 0.0, 1.5], "pressure_GPa": [1.02, 0.0, -0.95], "lowest_form": {"mean_distance_from_Fe_to_its_4_nearest_Se_Å": [2.462, 2.467, 2.473]}, "saddle": {"mean_distance_from_Fe_to_its_3_nearest_Se_Å": [2.394, 2.405, 2.417]}, "barrier_eV": [0.53, 0.521, 0.514]}, "biaxial_strain_on_(0 0 1)_unless_another_is_named": {"strain_%": [-2.0, -1.0, 0.0, 1.0, 2.0], "stress_GPa": [-1.73, -0.84, 0.0, 0.78, 1.52], "volume_change_per_unit_strain": 0.83, "lowest_form": {"mean_distance_from_Fe_to_its_4_nearest_Se_Å": [2.462, 2.464, 2.467, 2.471, 2.475]}, "saddle": {"mean_distance_from_Fe_to_its_3_nearest_Se_Å": [2.4, 2.403, 2.405, 2.412, 2.419]}, "barrier_eV": [0.52, 0.521, 0.518, 0.515]}, "uniaxial_stress_along_[1 1 0]_unless_another_is_named": {"strain_%": [-1.0, 0.0, 1.0], "stress_GPa": [-0.83, 0.0, 0.8], "volume_change_per_unit_strain": 0.42, "lowest_form": {"mean_distance_from_Fe_to_its_4_nearest_Se_Å": [2.466, 2.467, 2.469]}, "saddle": {"direction": ["[1 1 0]", null, "[1 -1 0]"], "mean_distance_from_Fe_to_its_3_nearest_Se_Å": [2.405, 2.405, 2.408]}, "barrier_eV": [0.521, 0.518]}}, "run_times": ["r²SCAN relaxation and search for lower states of the perfect supercell, in the DFT code, 2 runs (256 to 440 atoms): 510 to 1,016 s each on 32 vCPUs (AMD EPYC, Intel Xeon).", "r²SCAN relaxation and search for lower states, in the DFT code, 3 runs (257 to 441 atoms): 4,819 to 5,511 s each on 32 vCPUs (AMD EPYC, AMD EPYC 9755).", "r²SCAN relaxations and searches for lower states under strain of the perfect supercell, in the DFT code, 4 runs (256 atoms): 1,043 to 2,031 s each on 32 vCPUs (AMD EPYC, Intel Xeon).", "r²SCAN relaxations and searches for lower states under strain, in the DFT code (257 atoms): 30,023 s on 32 vCPUs (AMD EPYC 9755).", "r²SCAN saddle search and search for lower states, in the DFT code, 2 runs (257 to 441 atoms): 6,328 to 17,231 s each on 32 vCPUs (AMD EPYC, Intel Xeon 6975P-C).", "r²SCAN saddle searches and searches for lower states under strain, in the DFT code, in which at least one calculation stopped for want of memory (257 atoms): 2,130 s on 32 vCPUs (AMD EPYC 9755).", "r²SCAN saddle searches and searches for lower states under strain, in the DFT code (257 atoms): 12,591 s on 32 vCPUs (AMD EPYC).", "HSE06 relaxation and search for lower states of the perfect supercell, in the DFT code (256 atoms): 89 s on one H100.", "HSE06 relaxation and search for lower states, in the DFT code (257 atoms): 283 s on one H100.", "HSE06 saddle search and search for lower states, in the DFT code (257 atoms): 1,041 s on one H100.", "PBEsol relaxation and search for lower states of the perfect supercell, in the DFT code (256 atoms): 365 s on 32 vCPUs (AMD EPYC 9755).", "PBEsol relaxation and search for lower states, in the DFT code (257 atoms): 1,607 s on 32 vCPUs (Intel Xeon 6975P-C).", "PBEsol saddle search and search for lower states, in the DFT code (257 atoms): 3,161 s on 32 vCPUs (Intel Xeon 6975P-C).", "r²SCAN relaxation and search for lower states of the perfect supercell, in the DFT code, in which at least one calculation stopped for want of memory (440 atoms): 861 s on 32 vCPUs (AMD EPYC 9755).", "r²SCAN relaxation and search for lower states, in the DFT code, in which at least one calculation stopped for want of memory: 573 s on 32 vCPUs (Intel Xeon 6975P-C).", "r²SCAN saddle search and search for lower states, in the DFT code, in which at least one calculation stopped for want of memory: 745 s on 32 vCPUs (AMD EPYC 9755)."]}